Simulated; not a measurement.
{"formula": "Li4InOsO6", "space_group": "C2", "property": "effective masses", "method": {"name": "r²SCAN without spin–orbit coupling or phonons, as the bare bands' conductivity masses, averaged over each edge's carriers at 300 K", "program": "The DFT code and BoltzTraP2 26.3.1"}, "notes": ["A carrier's mass is the harmonic mean over directions.", "The distance to the next band is the least at one k-point, among the states within 0.1 eV of the edge.", "The masses are averaged over magnetic domains.", "Spin–orbit coupling on its heavy atoms can change the masses markedly.", "The moments are held in their order, which a real crystal may have lost at 300 K. Another order, even of nearly the same energy, can halve or double a heavy mass.", "The remaining notes are on the crystal's structure and ground state.", "With spin–orbit coupling a gap in r²SCAN is usually too narrow, so it needn't be nearer the real one than the gap without.", "The magnetic orders were compared without spin–orbit coupling, which is strong on Os, and can change which is lowest.", "r²SCAN can choose the wrong magnetic order, or give one to a crystal that really has none."], "caution": "Some of these results are doubtful; see the notes after them.", "values": {"electron_mass_mₑ": 5.6, "electron_masses_by_direction_mₑ": {"along b": 3.5, "at 16° from c": 5.9, "at 16° from the normal to the bc plane": 12}, "electron_density_of_states_mass_mₑ": 6.8, "effective_density_of_conduction_states_at_300_K_per_cm3": 4.5e+20, "distance_to_the_next_conduction_band_of_its_spin_eV": 0.09, "hole_mass_mₑ": 6.4, "hole_masses_by_direction_mₑ": {"along b": 3.5, "at 19° from a": 7.8, "at 19° from the normal to the ab plane": 17}, "hole_density_of_states_mass_mₑ": 8.9, "effective_density_of_valence_states_at_300_K_per_cm3": 6.7e+20, "distance_to_the_next_valence_band_of_its_spin_eV": 0.08}, "structure": {"cell": {"a": 5.28, "b": 9.192, "c": 5.148, "beta": 109.55}, "sites": [["Li", "2a", 0, 0, 0], ["Li", "2a", 0, 0.3192, 0], ["Li", "2a", 0, 0.6333, 0], ["Li", "2b", 0, 0.1532, 0.5], ["In", "2b", 0, 0.8188, 0.5], ["Os", "2b", 0, 0.4862, 0.5], ["O", "4c", 0.232, 0.486, 0.2686], ["O", "4c", 0.2303, 0.3358, 0.7363], ["O", "4c", 0.2284, 0.6407, 0.7387]], "relaxed_in": "r²SCAN", "starting_structure": "a calculated one from the Open Quantum Materials Database"}, "ground_state": {"method": "r²SCAN", "program": "dft", "energy_above_hull_meV_per_atom": 21, "magnetic_order": "antiferromagnetic"}, "notes_on_the_results": {"notes": ["The gap of these bands, 1.50 eV, is well under HSE06's, 2.76, so their edges may be other states than the real ones, or have other shapes.", "The magnetic cell is twice as large as the crystal's primitive cell. That folds the bands, so the next band can be the same one, brought from another wavevector.", "The remaining notes are on the crystal's structure and ground state.", "A non-collinear magnetic order, of which none was calculated, is likely to be lower.", "Without a U, the gap in r²SCAN of a compound with moments on an open d shell can be several times too narrow."], "on_the_method": {"known_error": "We have no test on magnets or on bands as narrow as its electrons' and holes', whose masses depend strongly on the functional, and whose real carriers often hop as small polarons."}}, "run_times": {"this_property": ["r²SCAN single point with band energies, 4 runs (24 atoms, 168 k-points, spin-polarised): from 22 s (bands at 122 k-points) to 3.3 min (bands at 295 k-points) on 16 vCPUs, summing to 7.2 min.", "BoltzTraP2, band interpolation and Boltzmann transport (24 atoms, 12 bands, 389 irreducible k-points): 5 s on 4 vCPUs (AMD EPYC).", "Together these used 1.9 vCPU-hours."]}}